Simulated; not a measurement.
{"formula": "Cu2C2N3H2Cl2", "space_group": "Imma", "property": "magnetic ground state among collinear orders", "method": {"name": "r²SCAN", "program": "dft", "known_error": "On metals with no moment on V to Ni or in an f shell in our tests, it told rightly whether a magnet has a net moment or is an antiferromagnet in 4 of 7, gave moments to 7 of 18 that have no magnetic order, and made weak magnets' moments several times too large. Its competing phases and elements may have used one too. Put on one zero, their energies agreed within 0.13 meV per atom in nine of ten, but about one magnetic run in fifty ended in another state."}, "notes": ["The moments are spins alone, and a site's is that within a sphere whose radius is about 0.4 of its atom's shortest bond.", "A label such as Cu1 counts that element's sites, in the structure's order.", "r²SCAN binds monovalent Cu in halides too weakly against divalent Cu and the metal, by 0.3 to 0.5 eV for each Cu atom in our tests against measurement. So it makes the real CuCl, CuBr and CuI unstable, and halides with less Cu too stable.", "Without a U, r²SCAN can turn an insulating salt or complex with moments into a metal.", "r²SCAN can give a metal moments that are too large, or that the real one lacks, and can choose the wrong order."], "caution": "Some of these results are doubtful; see the notes after them.", "structure": {"cell": {"a": 6.732, "b": 7.097, "c": 12.119}, "sites": [["Cu", "4c", 0.25, 0.25, 0.25], ["Cu", "4e", 0, 0.25, 0.7174], ["C", "8i", 0.1574, 0.25, 0.4898], ["N", "4e", 0, 0.25, 0.5586], ["N", "8i", 0.1011, 0.25, 0.3854], ["H", "8i", 0.19, 0.25, 0.9839], ["Cl", "8h", 0, 0.0035, 0.1738]], "relaxed_in": "r²SCAN", "starting_structure": "a measured one from the Crystallography Open Database"}, "values": {"magnetic_order": "ferromagnetic", "kind_of_order_is_decided_in_this_method": false, "net_moment_μB_per_formula_unit": 1.0, "magnetisation_T": 0.081, "site_moments_μB": {"Cu1": 0.54, "Cu2": 0.14, "N2": 0.04, "Cl": 0.07}, "spin_polarisation_at_fermi_level_percent": -100, "whole_band_gap_of_the_insulating_spin_eV": 3.52, "list_of_orders": [{"order": "parallel spins", "energy_meV_per_magnetic_atom": 0}, {"order": "spins opposed in none of the Cu1–Cu1 pairs at 3.37 Å, all at 7.02 Å and none at 7.10 Å", "energy_meV_per_magnetic_atom": 0.4}, {"order": "spins opposed in none of the Cu1–Cu1 pairs at 3.37 Å, half at 7.02 Å and all at 7.10 Å", "energy_meV_per_magnetic_atom": 3.0}, {"order": "spins opposed in half of the Cu1–Cu1 pairs at 3.37 Å, half at 7.02 Å and none at 7.10 Å", "energy_meV_per_magnetic_atom": 4.7}, {"order": "spins opposed in all of the Cu1–Cu1 pairs at 3.37 Å, half at 7.02 Å and all at 7.10 Å", "energy_meV_per_magnetic_atom": 8.8}]}, "ground_state": {"method": "r²SCAN", "program": "dft", "energy_above_hull_meV_per_atom": 150}, "notes_on_the_results": {"notes": ["By their coarse meshes of k-points, the list's energies can be several meV off.", "The polarisation is averaged over about 0.1 eV, and is negative since it favours the minority spin.", "The magnetic order is undecided, since the lowest states are too close to rank with confidence. One of them has opposed spins and no net moment, and the values are for another.", "This is the lowest state found from nine collinear starts. The list's distances and energies, per magnetic atom, are from rougher runs with fewer k-points, on the structure relaxed from parallel spins. With the full k-points, and relaxed only where that promised a gain, the best other state lies 0.4 meV per magnetic atom higher. The list leaves out further states, from +5.8 up. The atoms that count as magnetic here are half of the Cu.", "It is a half-metal, with its gap in the majority spin."]}}